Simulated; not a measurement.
{"formula": "DyNi2Ge2", "space_group": "I4/mmm", "property": "electric field gradients and quadrupole couplings", "method": {"name": "r²SCAN", "program": "our DFT code", "known_error": "In our tests on 74 crystals, 83 quadrupole couplings of various elements lay typically 10% from the measured ones, and within 25% four times in five, though small ones can be far off."}, "notes": ["The gradients are for atoms at rest. Vzz is the tensor's principal value of largest size. A coupling is the size of eQVzz/h, for the isotope's tabulated quadrupole moment Q (Stone, IAEA, INDC(NDS)-0833, 2021).", "The gradient at Ni is less sure than the known error says. In our repeats of gradients over 0.3 × 10²¹ V/m² that passed our other checks, our DFT code's and VASP's sizes differed by over a quarter at 17 of 48 sites of Ni and 12 of 44 of Ir, against 4% of all others.", "In our tests on five metals of lanthanides with 4f in the core, each relaxed in both codes, our DFT code's and VASP's gradients at atoms other than the lanthanide and Pt differed by up to a quarter, and small ones and their asymmetries by more.", "Any hyperfine field from the 4f moments of Dy is left out.", "The remaining notes are on the crystal's structure and ground state.", "Dy is calculated as trivalent, with its 4f electrons held in the core, so their moment and levels are left out. Its PAW file is pslibrary's, regenerated with an added f projector that was set by agreement with VASP."], "caution": "Some of these results are doubtful; see the notes after them.", "structure": {"cell": {"a": 4.035, "c": 9.709}, "sites": [["Dy", "2a", 0, 0, 0], ["Ni", "4d", 0, 0.5, 0.25], ["Ge", "4e", 0, 0, 0.3707]], "relaxed_in": "r²SCAN", "starting_structure": "a calculated one from the Materials Project"}, "values": {"sites": {"Dy": {"Vzz_1e21_V_per_m2": null}, "Ni": {"Vzz_1e21_V_per_m2": 0.63, "asymmetry": 0.0, "isotope": "61Ni", "quadrupole_coupling_size_MHz": 2.48, "highest_NQR_line_MHz": 1.24}, "Ge": {"Vzz_1e21_V_per_m2": 7.63, "asymmetry": 0.0, "Vzz_axis": "along c (towards a neighbouring Ge)", "isotope": "73Ge", "quadrupole_coupling_size_MHz": 36.2, "highest_NQR_line_MHz": 6.03}}}, "ground_state": {"method": "r²SCAN", "program": "our DFT code", "energy_above_hull_meV_per_atom": 0, "magnetic_order_without_4f_moments": "none"}, "repeats": [{"of": "a calculation of field gradients", "report": ["Where the record gives no value, any figure that this repeat has for it isn't a value either.", "Electric field gradients at Ge, by VASP in r²SCAN, for the crystal at rest. Vzz is the tensor's principal value of largest size, in 10²¹ V/m², and η its asymmetry. C_Q is the size of eQVzz/h, for ⁷³Ge, which has spin 9/2 and Q = −196 mb. Every atom is held where it was in our DFT code's calculation of the field gradients.", "Ge: Vzz = +7.10 along c (towards a neighbouring Ge) and η = 0, so ⁷³Ge has C_Q = 33.6 MHz and its highest NQR line at 5.61 MHz.", "Vzz at other sites: Dy −1.78, Ni +0.37. Vzz at Dy is unsure, since the 4f electrons are frozen as a round shell, which leaves out their own gradient.", "In our tests in r²SCAN, gradients of over 10²¹ V/m² differed between the two codes by 2.5% in the median, and by 14% or more at one site in ten.", "The f projector that our DFT code uses for Dy was set by agreement with VASP, so the two codes aren't wholly independent here.", "The number of sites follows from the structure, which the repeat holds, so it isn't checked."]}], "notes_on_the_results": {"notes": ["In 10²¹ V/m², Vzz comes out as −2.43 (asymmetry 0.00) at Dy. That isn't given as a value, since the 4f electrons are frozen as a round shell, which leaves out their own gradient.", "By Löwdin's projections, Ge's p orbital along the axis of Vzz holds 0.95 electrons, and the two across it 1.13 each on average. These counts move charge from anions to cations, so they compare only between sites with like neighbours, and to about 0.03 electron. In our tests an imbalance of under 0.2 electron followed the gradient poorly.", "At Ni, a coarser mesh of k-points may change the gradient by up to a quarter, or by 0.04 × 10²¹ V/m² where it is small."]}, "run_times": {"this_property": ["Our DFT code, r²SCAN single point with electric field gradients, 2 runs (5 atoms): 17 s (2,304 k-points) and 31 s (4,800 k-points) on 4 vCPUs (AMD EPYC).", "Our DFT code, r²SCAN single point (5 atoms, 1,125 k-points): 12 s on 4 vCPUs (AMD EPYC).", "Together these used 4.0 vCPU-minutes."]}}